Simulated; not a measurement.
{"formula": "KSnCl3", "space_group": "R3c", "property": "Mössbauer parameters", "of": {"nucleus": "119Sn"}, "method": {"name": "r²SCAN+rVV10", "program": "dft", "known_error": "In our tests its isomer shifts missed 27 measured ones by 0.12 mm/s on average, and its splittings were typically a quarter off, and too large for tin(II)."}, "notes": ["The parameters are for atoms at rest. Velocities are for the γ ray of 23.87 keV. The splitting has the sign of eQVzz, for the excited level's tabulated quadrupole moment Q of −132 mb (Stone, IAEA, INDC(NDS)-0833, 2021).", "The isomer shift is against CaSnO₃ or SnO₂, from the density at the nucleus by a straight line that is fitted to the measured shifts of 27 sites. How well it ranks similar crystals hasn't been tested.", "Spin–orbit coupling is left out, which can move the gradients at and beside Sn. In our tests it moved some heavy elements' by next to nothing, and Bi's in Bi₂Se₃ by over half.", "The remaining notes are on the crystal's structure and ground state.", "The gap of a halide in r²SCAN+rVV10 is typically 25 to 35% too narrow, by our tests.", "With spin–orbit coupling a gap in r²SCAN+rVV10 is usually too narrow, so it needn't be nearer the real one than the gap without."], "caution": "The crystal's structure or ground state is in some doubt; see the notes after the results.", "values": {"sites": {"Sn": {"isomer_shift_mm_per_s": 3.74, "quadrupole_splitting_mm_per_s": 1.06, "Vzz_1e21_V_per_m2": -12.7, "asymmetry": 0, "Vzz_axis": "along c"}}}, "structure": {"cell": {"a": 8.018, "c": 16.477}, "sites": [["K", "6a", 0, 0, 0], ["Sn", "6a", 0, 0, 0.244], ["Cl", "18b", 0.0834, 0.4, 0.3168]], "relaxed_in": "r²SCAN+rVV10", "starting_structure": "a calculated one, made by putting other elements into a structure from the Materials Project or the Crystallography Open Database and relaxing it with the learned potential PET-OMat"}, "ground_state": {"method": "r²SCAN+rVV10", "program": "dft", "energy_above_hull_meV_per_atom": 26, "magnetic_order": "none"}, "notes_on_the_results": {"notes": ["By Löwdin's projections, Sn's valence shell holds 1.85 s and 1.46 p electrons, of which the p orbital along the axis of Vzz holds 0.59 electrons, and the two across it 0.44 each on average. These counts move charge from anions to cations, so they compare only between sites with like neighbours, and to about 0.03 electron. In our tests an imbalance of under 0.2 electron followed the gradient poorly. In a few test crystals an s electron was worth about +3.6 mm/s of shift, and a p electron −0.4.", "The remaining notes are on the crystal's structure and ground state.", "The crystal's relaxation moved far from the starting structure.", "Another structure of this formula, one built by analogy in space group Pnma, lies 24 meV per atom below the crystal."]}, "run_times": {"this_property": ["r²SCAN+rVV10 single point with electric field gradients (10 atoms, 175 k-points): 25 s on 4 vCPUs (Intel Xeon).", "r²SCAN+rVV10 single point (10 atoms, 175 k-points): 31 s on 4 vCPUs (Intel Xeon).", "Together these used 3.7 vCPU-minutes."]}}